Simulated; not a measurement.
{"what": "Modifying a surface, as before an etch: added HF, on fluorinated anatase TiO₂(101), with 5.2 terminal F and 5.2 bridging F per nm²", "coverage": "2 HF molecules in the cell, which is 1.7 per nm², or 1/3 for each (1×1) cell of the unreconstructed face", "series": "The coverage changes, through 1, 2, 4, 6 and 8 in the cell.", "method": "Plane-wave PAW DFT in our DFT code, with a smooth cutoff centred on 570 eV, a Γ-centred 2×2 mesh, a dipole correction, and Gaussian smearing of 0.02 eV, extrapolated to zero. Slabs and gases were relaxed in r²SCAN+rVV10. RPBE, rev-vdW-DF2 and HSE06 are single points on the r²SCAN+rVV10 structures and lattice, and of those only rev-vdW-DF2 has dispersion. The cell keeps the untreated lattice, so a modified layer can be strained. Energies have no zero-point, thermal or spin–orbit terms, and none is a barrier. Each slab's energy had a search for lower electronic states, spin-polarised ones included (a lighter one in HSE06). Each gas is the lowest of a few shapes, in each functional's own lowest spin, which needn't be the measured ground state.", "starting_surface": "Ti₄₈F₂₄O₈₄, over 116.0 Å². The slab was cut from the bulk crystal, with 4 corrugated layers, of which the lowest is held. Some of the top layer's O were each exchanged for two F, at places that were sought with the learned potential PET-MAD and ranked in r²SCAN+rVV10. Its back has the same ending, which is held too.", "search": "Basin hopping with short anneals, on the learned potentials PET-MAD-XS and PET-MAD-S (1.6), which have no spin, tried 4,537 structures, with the added atoms on the surface, in its bonds and beneath it. From the lowest, 200 more were tried on another learned potential. The surface's own atoms could move, but none was added or lost. A structure didn't count if a molecule had come off (but for a hydride that hydrogen bonds hold), if two like added atoms had bonded, if one lay among the held atoms, or if it stood over 6 Å above the starting top. DFT calculated 20 of them and relaxed 16, with PET-MAD-S choosing the optimiser's steps. The lowest in this cell needn't be the real surface's form, nor one that it can reach.", "known_errors": "This surface's values haven't been checked against measurements. On elemental metals, r²SCAN+rVV10 overbound 14 measured adatoms by a mean 12% of their bonds (0.41 eV), and RPBE erred by 5%. Against nine measured enthalpies of reactions among main-group gases, the bare electronic energies were off by a mean 2% (0.16 eV) in r²SCAN+rVV10, 8% in RPBE, 5% in rev-vdW-DF2 and 2% in HSE06. Against four of tungsten's fluorides, which also lack spin–orbit coupling, r²SCAN+rVV10 overbound by a mean 7% (0.9 eV). Removal energies haven't been checked against measurements, and aren't etch rates. They can jump by several eV between coverages, with how well the hole heals. Of about 1,600 whose remaining atoms another calculation also reached, a fifth were over 10% lower with the rest in its lowest known form. RPBE's removal energies can be far below the others'. In one test each on Si, TiN and HfO₂, relaxing the slabs in RPBE at its own volume raised them by 1, 5 and 19% (up to 0.65 eV), which closed under a fifth of that difference. A second search, twice as hard and from another seed, ended over 0.05 eV a cell above or below the first in 3 of 78 plain overlayers, and in 33 of 76 rebuilt layers. Those 33 differed by a median 3% of the mean reaction energy (0.04 eV), and four by over 10%. On the same structures and one k-point, VASP differed from our DFT code by a mean 0.7% in both 173 reaction energies (0.01 eV) and 100 removal energies (0.03 eV). Lower structures can still have been missed. A rebuilt layer's shift of levels depends on the structure that its search ended in, which all the methods share. In 76 such layers a second search moved it by a mean 22% (0.24 eV) in r²SCAN+rVV10, and by up to 2 eV, with a change of sign. It moved 78 plain overlayers' shifts by a mean 4%, and seven of those by 0.05 to 0.5 eV.", "lowest_structure_in_r²SCAN+rVV10": "Back bonds broken in the cell: 5. Added atoms that lie beneath a neighbour, other than H on N, O or a halogen: 0. Atoms other than H, N, O, S and halogens that lie over 1.2 Å from the starting places that they best match: 1 Ti (up to 4.3 Å; 1 lifted by over 1.5 Å, and at most 2.5). Still whole: 0 of the 2 HF. Formed, and still on the surface: 1 H₂O (1 bonded to an atom of the surface).", "reaction_energies_eV (negative is downhill)": [{"reaction": "HF(g) → HF(surface, split or whole)", "mean_from_the_starting_surface": {"r²SCAN+rVV10": -0.59, "RPBE": -0.42, "rev-vdW-DF2": -0.5, "HSE06": -0.47}, "methods_on_its_sign": "they agree", "mean_from_1_to_2_in_the_cell": {"r²SCAN+rVV10": -0.94, "RPBE": -0.92, "rev-vdW-DF2": -0.85, "HSE06": -0.88}}], "taking_off_an_atom": {"about": "The energy to take one atom of the surface into the gas, alone or with ligands from within 5 Å. PET-MAD-S ranked up to 12 unlike atoms that have enough within that reach, mostly with only their own and the nearest others, and DFT relaxed what the easiest of those left behind. That had no further search, so each value is an upper bound on its reaction's energy in this cell. A lone atom was taken from a modified site. Bonds and moves are net changes, since a like atom can drop into the hole. Only these products were tried.", "from_this_surface": [{"leaves_as": "TiF₄(g)", "its_unpaired_electrons_in_r²SCAN+rVV10": 0, "energy_eV": {"r²SCAN+rVV10": 1.66, "RPBE": 0.18, "rev-vdW-DF2": 1.17, "HSE06": 1.01}, "methods_on_the_sign": "they agree", "bonds_cut": {"Ti–O": 1, "Ti–F": 3}, "net_bonds_gained_by_the_rest": {"Ti–O": 1}, "its_ligands": "It had 4 of its 4 ligands already.", "atoms_tried": 4, "largest_move_of_the_rest_Å": 2.53}, {"leaves_as": "H₂O(g)", "its_unpaired_electrons_in_r²SCAN+rVV10": 0, "energy_eV": {"r²SCAN+rVV10": 0.9, "RPBE": 0.5, "rev-vdW-DF2": 0.8, "HSE06": 0.75}, "methods_on_the_sign": "they agree", "bonds_cut": {"Ti–O": 1}, "net_bonds_gained_by_the_rest": {"Ti–O": 1}, "its_ligands": "It had 2 of its 2 ligands already.", "atoms_tried": 1, "largest_move_of_the_rest_Å": 1.69}]}, "the_modified_layer": {"about": "All in r²SCAN+rVV10, as means over each group. For the surface's own atoms, two numbers are the values before and after the modification. Bonds are judged by distance. A back bond joins two of the starting surface's atoms, other than H and terminal groups, and counts as broken once it's 25% longer or another atom has gone into it. ICOHP (more negative for a stronger covalent bond, and not a bond energy) and the bond order ICOBI come from our DFT code's own, still provisional projection, and compare only between bonds of the same elements. Bader's charges are left out where their basins are in doubt. Löwdin's depend on the projection, and show only trends. The starting surface already has atoms like the added ones, so which count as added, here and in the structure, goes only by matching their places, and differs from the net change. That also counts any contact that has only slipped across our limit for a bond, with hardly a move.", "added_atoms": [{"atoms": "1 F, bonded to 1 Ti", "height_over_those_Å": 1.38, "Bader_charge_e": -0.56, "Löwdin_charge_e": -0.34, "F–Ti": {"length_Å": 1.741, "ICOHP_eV": -6.53, "ICOBI": 1.01}}, {"atoms": "1 F, bonded to 2 Ti", "height_over_those_Å": 0.11, "Bader_charge_e": -0.73, "Löwdin_charge_e": -0.48, "F–Ti": {"length_Å": 1.954, "ICOHP_eV": -3.45, "ICOBI": 0.39}}, {"atoms": "2 H, bonded to 1 O", "height_over_those_Å": -0.22, "Bader_charge_e": 0.65, "Löwdin_charge_e": 0.45, "H–O": {"length_Å": 0.97, "ICOHP_eV": -9.16, "ICOBI": 0.76}}], "net_change_in_the_count_of_F_atoms, by_their_bonds_to_atoms_other_than_H": {"F with 1": -1, "F with 2": 3}, "lowest_and_highest_added_atom_over_the_starting_top_Å": [-2.59, 2.19], "mean_distance_to_the_nearest_like_added_atom_Å": {"F": 5.89, "H": 1.56}, "the_surface's_atoms": [{"atoms": "1 lifted O, bonded to 2 H of the added atoms", "rise_Å": 3.66, "Bader_charge_e": [-1.18, -1.18], "change_of_Löwdin_charge_e": 0.07, "back_bonds_an_atom": {"before": 3.0, "kept": 1.0, "broken": 2.0}, "kept_back_bonds": {"to": "Ti", "length_Å": [1.966, 2.119], "ICOHP_eV": [-3.85, -2.66], "ICOBI": [0.589, 0.374]}}, {"atoms": "2 Ti, bonded to 1 F of the added atoms", "rise_Å": 0.06, "Bader_charge_e": [2.38, 2.37], "change_of_Löwdin_charge_e": 0.01, "back_bonds_an_atom": {"before": 6.0, "kept": 5.0, "broken": 1.0}, "kept_back_bonds": {"to": "F, O", "length_Å": [1.944, 1.946], "ICOHP_eV": [-4.16, -4.38], "ICOBI": [0.604, 0.66]}}, {"atoms": "1 lifted Ti, bonded to 1 F of the added atoms", "rise_Å": 2.5, "Bader_charge_e": [2.42, 2.51], "change_of_Löwdin_charge_e": 0.13, "back_bonds_an_atom": {"before": 5.0, "kept": 2.0, "broken": 3.0}, "kept_back_bonds": {"to": "F, O", "length_Å": [1.979, 2.061], "ICOHP_eV": [-3.52, -2.8], "ICOBI": [0.489, 0.363]}}], "broken_back_bonds_in_the_cell": 5}, "levels_eV": {"about": "The edges are the highest filled and lowest empty levels on the mesh, from the vacuum over the top face. The whole slab's are often states of its untreated back, so the upper half's take only levels with a third or more of their weight above about the starting slab's middle, and can jump by 1 eV or more as a level crosses that share. They are a thin slab's, which may be surface states, and aren't the bulk's ionisation energy or electron affinity.", "edges": {"r²SCAN+rVV10": {"before": {"whole_slab": [-9.61, -6.77], "upper_half": [-9.61, -6.77]}, "after": {"whole_slab": [-8.74, -5.95], "upper_half": [-8.74, -5.95]}}, "HSE06": {"before": {"whole_slab": [-10.49, -6.5], "upper_half": [-10.49, -6.5]}, "after": {"whole_slab": [-9.57, -5.63], "upper_half": [-9.57, -5.63]}}}, "rise_of_the_vacuum_level_over_the_held_atoms'_potential": {"r²SCAN+rVV10": -0.85, "RPBE": -0.8, "rev-vdW-DF2": -0.8, "HSE06": -0.9}}, "other_structures": {"others_that_r²SCAN+rVV10_relaxed_to_within_0.01_to_0.2_eV_a_cell": 2, "some_with_other_sites_or_bonds (which needn't be the next lowest)": [{"r²SCAN+rVV10_energy_above_this_one_eV_a_cell": 0.46, "added_atoms": "2 F bonded to 1 H; 2 H bonded to 1 F. Broken bonds of the surface's own: 0."}]}, "structure": {"about": "Relaxed in r²SCAN+rVV10, in Cartesian Å, and without its 96 deepest atoms.", "cell": [[11.325, 0.0, 0.0], [0.0, 10.247, 0.0], [0.0, 0.0, 35.0]], "added": ["F 5.93 5.60 19.21", "H 7.28 2.42 18.38", "H 8.16 3.36 17.51", "F 5.64 9.03 14.43"], "others": ["F 4.88 3.25 18.62", "O 7.44 3.35 18.17", "Ti 5.74 4.55 17.83", "F 11.28 5.68 17.07", "F 4.32 5.51 17.03", "F 1.83 0.58 17.03", "F 9.39 0.71 17.02", "F 7.18 5.56 16.92", "F 5.70 3.49 16.13", "F 9.30 2.97 15.94", "F 11.31 8.01 15.94", "F 1.89 2.90 15.93", "F 3.76 7.98 15.91", "F 7.54 8.01 15.89", "Ti 0.01 6.11 15.37", "Ti 1.89 1.00 15.33", "Ti 9.40 1.01 15.28", "O 1.90 5.80 15.19", "O 9.42 5.81 15.13", "Ti 3.81 6.21 15.07", "Ti 7.52 6.21 15.06", "O 3.70 0.64 15.02", "O 11.31 0.68 15.01", "O 7.58 0.66 14.99", "O 5.65 5.97 14.85", "O 9.44 9.41 14.53", "O 1.85 9.39 14.53", "O 11.32 4.35 14.52", "O 3.77 4.36 14.46", "O 7.54 4.39 14.39", "Ti 3.71 9.26 14.33", "Ti 7.58 9.27 14.32", "Ti 1.89 4.00 14.28", "Ti 11.31 9.11 14.28", "Ti 9.43 4.03 14.25", "Ti 5.65 3.91 14.21", "O 9.45 2.19 13.63", "O 11.32 7.24 13.62", "O 1.87 2.18 13.62", "O 5.65 2.24 13.58", "O 3.64 7.21 13.57", "O 7.66 7.24 13.55", "O 3.78 9.46 12.46", "O 1.88 4.35 12.44", "O 7.52 9.47 12.44", "O 11.31 9.43 12.44", "O 9.45 4.35 12.43", "O 5.64 4.37 12.39", "Ti 11.32 7.56 11.77", "Ti 5.65 2.48 11.75", "Ti 1.87 2.46 11.75", "Ti 9.44 2.46 11.73", "Ti 3.76 7.60 11.70", "Ti 7.54 7.60 11.70", "O 5.65 7.24 11.57", "O 7.55 2.12 11.55", "O 11.32 2.11 11.54", "O 3.76 2.12 11.54", "O 1.87 7.24 11.51", "O 9.44 7.24 11.50"]}, "second_code": {"method": "r²SCAN+rVV10 single points on the same structures, in our DFT code and in VASP (600 eV), in eV. Both use one k-point, so they compare the codes and aren't converged values.", "HF(g) → HF(surface, split or whole)": {"our DFT code": -0.56, "VASP": -0.55}, "taking off TiF₄(g)": {"our DFT code": 1.65, "VASP": 1.64}}, "run_times": ["r²SCAN+rVV10 relaxation of the starting surface in our DFT code, with other functionals' single points (156 atoms): 939 s on 16 vCPUs (AMD EPYC).", "r²SCAN+rVV10 relaxations of a gas in our DFT code, with other functionals' single points, 3 runs (2 to 5 atoms): 167 to 1,851 s each on 8 vCPUs (AMD EPYC).", "relaxations with the treatment undone, on the learned potential PET-MAD-S (1.6): 52 s on 16 vCPUs (AMD EPYC).", "HSE06 single points in our DFT code, from r²SCAN+rVV10's states, 2 runs (156 to 160 atoms): 67 to 167 s each on one H100.", "basin hopping on the learned potentials PET-MAD-XS and PET-MAD-S (1.6), 2 runs (160 atoms): 2,213 to 2,769 s each on 16 vCPUs (Intel Xeon).", "relaxations with a learned potential, and not DFT (160 atoms): 50 s on one shared H100.", "r²SCAN+rVV10 relaxations of a coverage's candidates in our DFT code, with other functionals' single points (160 atoms): 8,157 s on 16 vCPUs (Intel Xeon).", "r²SCAN+rVV10 relaxations of the surfaces that products leave behind, in our DFT code, with other functionals' single points (157 atoms): 3,654 s on 16 vCPUs (Intel Xeon).", "single point with r²SCAN+rVV10 in our DFT code, 3 runs (155 to 160 atoms): 108 to 289 s each on 16 vCPUs (AMD EPYC, Intel Xeon)."]}